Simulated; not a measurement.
{"formula": "Y2O2S", "space_group": "P-3m1", "property": "point defect", "of": {"defect": "O vacancy"}, "method": {"name": "HSE06 supercell at one k-point, with the atoms held where r²SCAN left them after a search in PBEsol, and corrected for its size", "program": "VASP 6.6.1, with our DFT code for the band gap and the permittivities, and pydefect 0.10.1 for the correction", "known_error": "Seven anion vacancies' levels were 0.5 eV from measured ones on average."}, "notes": ["Charges from +2 to −4 were calculated, in a supercell of 60 atoms whose images lie 10.1 Å apart. There, at one mean-value k-point, away from Γ, VASP relaxed 17 defect structures with PBEsol, and then, with r²SCAN, the best at each charge that the defect held. A relaxation stops, often at its first step in the second functional, once it is predicted to gain under 4 meV more in the first or 8 meV in the second, and that gain is counted. One that runs out of steps may have up to 50 meV left. The size correction (after Kumagai and Oba) uses a static permittivity of 13.1 to 13.6 by axis.", "VASP then ran HSE06 on six of the defect's structures and on the perfect cell, with the atoms held. Those are the states that were stable in r²SCAN or might become so, and the hybrid hasn't tested any other charge. The valence-band top is the perfect cell's highest level, moved by r²SCAN's step from its k-point to the true top, and the gap of 4.1 eV is HSE06's by our DFT code.", "The remaining notes are on the crystal's structure and ground state.", "The gap in r²SCAN is typically 20 to 30% too narrow, by our tests."], "caution": "Some of these results are doubtful; see the notes after them.", "structure": {"cell": {"a": 3.792, "c": 6.6}, "sites": [["Y", "2d", "1/3", "2/3", 0.2831], ["O", "2d", "1/3", "2/3", 0.6292], ["S", "1a", 0, 0, 0]], "relaxed_in": "r²SCAN", "starting_structure": "a calculated one from the Materials Project"}, "values": {"host_band_gap_eV": 4.14, "stable_charges": [2, 1, 0, -1], "transition_levels": [{"charges": "+2/+1", "above_valence_band_eV": 2.09, "below_conduction_band_eV": 2.05}, {"charges": "+1/0", "above_valence_band_eV": 2.88, "below_conduction_band_eV": 1.26}, {"charges": "0/-1", "above_valence_band_eV": 4.02, "below_conduction_band_eV": 0.12}]}, "ground_state": {"method": "r²SCAN", "program": "our DFT code", "energy_above_hull_meV_per_atom": 0, "magnetic_order": "none"}, "notes_on_the_results": {"notes": ["As the Fermi level rises through the gap, the defect's charge goes from +2 to +1, then 0, then −1. (+2/+1) lies 2.09 eV above the valence-band top and 2.05 eV below the conduction-band bottom. (+1/0) lies 2.88 eV above the valence-band top and 1.26 eV below the conduction-band bottom. (0/−1) lies 4.02 eV above the valence-band top and 0.12 eV below the conduction-band bottom.", "Counting from the valence-band top, the study from r²SCAN's energies, in the same gap, has (+2/+1) at 2.04 eV; (+1/0) at 2.88 eV; (0/−1) at 3.95 eV; (−1/−2) at 4.13 eV.", "At a charge of +2, its 4 nearest Y (at first 2.27 Å away) move about 0.25 Å outwards. At a charge of +1, with one unpaired electron and 83% of the atoms' spin on four Y, its 4 nearest Y (at first 2.27 Å away) move about 0.15 Å outwards. At a charge of 0, its 4 nearest Y (at first 2.27 Å away) move about 0.05 Å outwards. At a charge of −1, with one unpaired electron and 55% of the atoms' spin on four Y, its 4 nearest Y (at first 2.27 Å away) move by under 0.05 Å on average.", "In r²SCAN another spin lay about as low at a charge of −2. The hybrid wasn't run with that spin, so such a charge may be more stable than it seems here.", "HSE06 often makes so wide a gap too narrow, by a few tenths of an eV or, in the widest, by over 2 eV, so levels may lie further from one edge or both than is given, and one just inside the true gap may be missed."]}, "run_times": {"this_property": ["Our DFT code, r²SCAN single point (5 atoms, 144 k-points): 5 s on 4 vCPUs (Intel Xeon).", "Our DFT code, HSE06 single point with band energies (5 atoms, 75 k-points, bands at 3 k-points): 10 s on 16 vCPUs (AMD EPYC).", "Our DFT code, r²SCAN single point with band energies (5 atoms, 288 k-points, bands at 4 k-points): 6 s on 4 vCPUs (AMD EPYC).", "Our DFT code, r²SCAN DFPT Γ-point phonons, permittivity and Born charges with their ground state (5 atoms, 144 k-points, further k-points of its own for the field's response): 19 s on 4 vCPUs (AMD EPYC).", "pydefect, finite-size charge corrections, 27 runs: 2 to 3 s each on 4 vCPUs, summing to 61 s.", "Its runs, timed or not, include those on the perfect crystal, and the semilocal search for the defect's structures."]}}